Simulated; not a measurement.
{"formula": "LaMg3Sn2", "space_group": "C2/m", "property": "optical response and colour of a metal", "method": {"name": "r²SCAN", "program": "dft", "known_error": "In our tests on 21 metals, its reflectance near 633 nm missed the measured one by 4 percentage points in the median, but by 19 to 28 in copper, TiN and AuAl₂, and in an earlier test by 38 in VN."}, "notes": ["The spectrum is that of independent particles, without local fields or spin–orbit coupling. The free electrons' damping isn't calculated, but taken as 0.1 eV. The transitions between bands are smeared by 0.1 eV, and their lifetimes, which would smooth peaks and dips, are left out.", "A reflectance is a flat surface's at normal incidence, and the colour is that of its mirror reflection in daylight. They and ε are means over polarisations. The film is free-standing and has that mean ε, and the sunlight is AM1.5G. The sphere is far smaller than the wavelength, and a value for a range is a mean over photon energy. The dip is the lowest clear local minimum from 390 to 750 nm, and its place is only rough.", "r²SCAN misplaces the f levels of La, so the transitions from or to them are unreliable.", "The lowest plasmon is taken as the first energy at which ε₁ rises through zero with an ε₂ under 2, or under 5 if that zero is sharp. The strongest peak of energy loss can lie far higher. Over 8 eV ε₁ often grazes zero, so the plasmon can be many eV wide, and another zero could have counted. Its energy hasn't been tested against measurement."], "values": {"unscreened_plasma_energy_of_free_electrons_eV": 2.79, "least_unscreened_plasma_energy_over_polarisations_eV": 2.3, "polarisation_of_plasmon_and_onset": "in the direction in which the crystal conducts best", "lowest_plasmon_eV": 12.22, "interband_onset_eV": null, "reflectance_percent": {"450 nm": 59, "550 nm": 55, "633 nm": 53, "650 nm": 53}, "permittivity_at_633_nm": {"ε1": 4.8, "ε2": 22}, "dip_in_reflectance": {"wavelength_nm": 670, "reflectance_percent": 53}, "interband_ε2": {"0.5 eV": 57, "0.75 eV": 41, "1 eV": 25, "1.25 eV": 23, "1.5 eV": 24, "2 eV": 22, "3 eV": 17, "5 eV": 4.7}, "colour_CIELAB": {"L*": 79, "a*": -1, "b*": -4, "C*": 4}, "sunlight_absorbed_by_an_opaque_piece_percent": 43, "daylight_through_a_10_nm_film_percent": 18, "width_of_hyperbolic_range_eV": 0.0, "absorption_of_a_small_sphere_in_water_um2_per_um3": {"400 to 700 nm": 12, "700 to 1350 nm": 5.0}, "mean_interband_ε2_from_800_to_2500_nm": 32}, "structure": {"cell": {"a": 17.602, "b": 4.615, "c": 8.693, "beta": 117.59}, "sites": [["La", "4i", 0.1406, 0, 0.0572], ["Mg", "4i", 0.0519, 0, 0.3934], ["Mg", "4i", 0.3087, 0, 0.5353], ["Mg", "4i", 0.4036, 0, 0.3189], ["Sn", "4i", 0.2102, 0, 0.7334], ["Sn", "4i", 0.4804, 0, 0.8212]], "relaxed_in": "r²SCAN", "starting_structure": "a calculated one from the Alexandria database"}, "ground_state": {"method": "r²SCAN", "program": "dft", "energy_above_hull_meV_per_atom": 83, "magnetic_order": "none"}, "notes_on_the_results": {"notes": ["The free electrons' plasma energy is 2.79 eV (3.3 at 3° from c, 2.7 along b and 2.3 nearly perpendicular to the bc plane). The plasmon is given for light polarised in the direction in which the crystal conducts best. That polarisation's ε₁ first rises through zero at 1.74 eV, but with an ε₂ of 19 that is too damped to count as a plasmon. The lowest zero that is sharp, or has little loss, is the plasmon at 12.22 eV.", "For light polarised in the direction in which the crystal conducts best, the ε₂ of the transitions between bands is already over 1 at 0.3 eV, the lowest energy that is looked at, so no onset is given. A clear window, in which it stays under 1 just above the plasmon, is looked for only where the plasmon lies under 5 eV.", "The absorption of a small sphere of it in water has no strong, clear peak between 0.5 and 5 eV, but rises to 96 μm² per μm³ by 5 eV. The sphere's plasmon needs ε₁ near −3.5 and a small ε₂.", "From 0.39 eV to 1.80 eV, ε₁ is negative for one polarisation and positive for another, and that is the widest of several such stretches. But to count as hyperbolic it has to be larger in size than ε₂ in both, and no such range is 0.05 eV wide. Within that stretch it comes nearest at 1.07 eV, where ε is −18 + 31i at 11° from c and 11 + 20i along b."]}, "run_times": {"this_property": ["r²SCAN single point with independent-particle optics (12 atoms, 200 k-points, 100-point k-mesh for the optics, 180 bands, k·p interpolation between the k-points): 56 s on 16 vCPUs (AMD EPYC)."]}}